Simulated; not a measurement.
{"formula": "Na2PuAgSb2", "space_group": "Pmc2_1", "property": "band gap", "method": {"name": "HSE06, without phonons or spin–orbit coupling", "program": "dft", "known_error": "In our tests HSE06 closed several narrow gaps, of up to 0.3 eV, and an optical one of 0.75 eV. A zero can also be false where the real crystal has a lower symmetry."}, "notes": ["The run keeps the crystal's symmetry, so it could miss a gap that needs orbitals or charges to order.", "The remaining notes are on the crystal's structure and ground state.", "A partly filled 5f shell has several states in r²SCAN, and a calculation can end in one that is up to 0.1 eV per atom above the lowest, with another gap and another ranking of the magnetic orders. In our tests, r²SCAN's volumes for metals with moments on plutonium ran from 6% too small to 10% too large.", "The ground state's moments on plutonium are the spins alone, without the orbital moments that spin–orbit coupling brings. The real moments on plutonium, and their order, may be quite different, and in many such metals they vanish.", "DFT can miss strong correlation in the 5f bands of plutonium, so the real states at the Fermi level may be quite different.", "r²SCAN+rVV10 can give a metal moments that are too large, or that the real one lacks, and can choose the wrong order."], "structure": {"cell": {"a": 4.665, "b": 8.887, "c": 7.594}, "sites": [["Na", "2a", 0, 0.1588, 0], ["Na", "2b", 0.5, 0.0708, 0.3235], ["Pu", "2a", 0, 0.4593, 0.3615], ["Ag", "2b", 0.5, 0.3157, 0.7073], ["Sb", "2a", 0, 0.1726, 0.5954], ["Sb", "2b", 0.5, 0.3765, 0.0864]], "relaxed_in": "r²SCAN+rVV10", "starting_structure": "a calculated one from the Alexandria database"}, "values": {"band_gap_eV": 0.0}, "ground_state": {"method": "r²SCAN+rVV10", "program": "dft", "energy_above_hull_meV_per_atom": 9, "band_gap_eV": 0.0, "band_gap_with_spin_orbit_eV": 0.0, "magnetic_order": "antiferromagnetic"}, "notes_on_the_results": {"notes": ["The valence and conduction bands overlap, by at least 0.20 eV.", "The remaining notes are on the crystal's structure and ground state.", "Spin–orbit coupling takes the ground state's density of states at the Fermi level from 0.23 to 0.11 per eV per atom."]}, "run_times": {"this_property": ["HSE06 single point with band energies, 2 runs (24 atoms, 24 k-points, bands at 8 k-points, spin-polarised): 2.8 to 4.1 h each on 32 vCPUs (Intel Xeon).", "PBEsol+U single point (24 atoms, 6 k-points, spin-polarised): 3.4 min on 16 vCPUs (Intel Xeon).", "PBEsol+U single point, 2 runs (24 atoms, 6 k-points, spin-polarised): 2.3 to 2.8 min each on 4 vCPUs (Intel Xeon).", "PBEsol+U search for the lowest filling of the orbitals (24 atoms, 6 k-points, spin-polarised, light settings): 4.0 min on 16 vCPUs (Intel Xeon).", "HSE06 single point with band energies, with its SCF unconverged, 4 runs (24 atoms, 24 k-points, bands at 8 k-points, spin-polarised): 6.2 to 22 min each on 32 vCPUs (Intel Xeon), summing to 49 min.", "Together these used 249 vCPU-hours."]}}